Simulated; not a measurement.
{"material": "amorphous SiO₂/largely crystalline HfO₂ with an oxide layer of Ce, at 10.9×10¹⁴ cations/cm²", "family": "thinner and thicker dipole layers between amorphous silica and largely crystalline hafnia", "design": {"dopant": "Ce", "codopant": null, "share": 50, "cations": 12}, "added_cations_1e14_per_cm2": {"Ce": 10.88}, "method": "Learned potentials made this structure. NEP89 quenched the two films, and PET-MAD relaxed them, and then, with every mass set to 25 u, melted the middle of the stack at 5000 K, held it at 3200 K for 4.5 ps, cooled it to 1400 K in 9 ps and then to 100 K, and relaxed it. r²SCAN at 500 eV (PAW, Γ point, dipole correction) then relaxed it for up to 12 steps, towards 0.12 eV/Å. Atoms tagged 0 stayed where the potentials put them, and those tagged 2 moved as one body. The undoped stacks' and crystalline oxides' values were calculated beforehand in the DFT code, with the same PAW files. A threshold shift is the vacuum step of a blank, which is the same stack with a layer of HfO₂, less this stack's. The blank's layer has as many cations as this one. What HSE06 adds to the blank is taken from a blank with eight. No cell was tested for whether bonds still join the silica to the hafnia.", "check_against_measurements": "At this dose the method failed its check. With La, Al and Y, mean shifts from the blank were 0.37 V off, where predicting no shift gives 0.29, though the three came out in the measured order. From the stack with no layer, which wasn't the check's zero, they were 0.20 V off. The measured values were interpolated or scaled from other doses, and the other elements and quantities are unchecked at this one. No measured shift was compared for Ce.", "limits": "There is no silicon channel, gate metal or fixed charge, and the layer was put at the interface by hand. The potentials have no explicit long-range electrostatics. PET-MAD's energies favour large dipoles more than r²SCAN's do, so it probably exaggerates differences between layers. The slab's free faces can set its gap. The melt's height is fixed by an assumed volume for each oxide, which the added thickness mostly repeats.", "note": "This is one small glass. Its step scatters from glass to glass by 0.6 to 1.2 V, depending on the layer, so only the mean of many is a prediction. A state's shares are as the DFT code divides it among the atoms, and another division would give other shares.", "zero_of_the_shifts": "The blank only adds HfO₂ to HfO₂, which should shift nothing, yet its vacuum step lies 0.41 ± 0.05 V from that of the stack with no layer, for an unknown cause. So the zero of these shifts is unsure by about that much, and those from the blank were mostly more negative than the measured ones.", "threshold_shift_of_all_cells_V": {"mean": -0.742, "standard_error": 0.063, "cells": 125, "mean_from_the_stack_with_no_layer": -0.341}, "r2SCAN": {"vacuum_step_hafnia_less_silica_eV": -0.885, "slab_gap_eV": 0.837, "highest_filled_state_shares": {"O": 0.94, "Si": 0.0, "Hf": 0.04, "Ce": 0.02}, "lowest_empty_state_shares": {"O": 0.04, "Si": 0.0, "Hf": 0.0, "Ce": 0.96}, "threshold_shift_V": -1.091, "largest_force_left_eV_per_angstrom": 0.09, "dopants": {"Ce": {"effective_coordination_number": 5.34, "oxygen_bond_angstrom": 2.25, "share_of_its_oxygens_on_Si": 0.32, "share_of_its_oxygens_on_Hf": 0.59}}, "Si_O_Si_bridges": 41, "oxygens_on_one_Si": 14, "O_O_bonds": 0}, "structure_from_the_learned_potentials": {"cell_angstrom": [10.5, 10.5, 31.0], "elements": "O O Si O Si O O O O O Si Si O O O O O O O Si O O Si O O O O O Si O O O O Si O Si O Si O O Si O O O Si O O O Si O Si Si Si Si Si O O O O O O O O O Si Si Si Si O Si O Si Hf O O O Hf Hf O O O O O O Hf Hf O O O O O O O O O O O O O O O Hf Hf O O Hf Hf O O Hf Hf O O O Hf O O Hf Hf Hf O Hf O O O O O Hf O O Hf Hf O Hf O O O O Hf Hf O O Hf Hf Ce O O Ce Ce O O O O Ce Ce O O O O O Ce Ce O O O Ce O Ce O O O O Ce Ce O O O O Ce O", "tags": "000100110111100000111011001101010000010101100100101111111100111110000000112212212121222121111221222222112111122221221122112121122211211112121112111111111111111111111111111111111111", "positions_angstrom": [[3.497, 2.172, 6.247], [4.709, 10.22, 8.574], [0.591, 2.062, 8.609], [7.459, 2.595, 9.23], [2.102, 1.363, 6.258], [1.678, 7.81, 5.15], [0.81, 1.765, 10.181], [4.743, 1.104, 15.837], [9.574, 1.588, 8.266], [8.539, 0.529, 10.521], [6.064, 3.383, 9.159], [8.634, 5.65, 11.882], [5.44, 3.602, 10.602], [1.025, 2.388, 5.592], [9.637, 4.157, 6.34], [4.038, 8.484, 5.802], [7.383, 0.137, 8.216], [5.687, 0.768, 6.407], [4.343, 6.474, 10.692], [5.838, 3.935, 12.151], [8.717, 6.588, 10.524], [10.448, 8.305, 8.882], [4.582, 0.106, 10.186], [7.343, 4.623, 11.906], [1.365, 6.654, 7.53], [8.922, 6.267, 7.961], [8.343, 7.652, 18.294], [2.323, 7.895, 9.795], [2.509, 8.99, 5.908], [9.554, 9.405, 20.438], [2.26, 10.498, 5.382], [6.528, 9.719, 14.802], [4.19, 7.248, 8.178], [8.236, 1.189, 9.084], [9.948, 6.637, 5.615], [6.011, 10.142, 7.549], [7.526, 5.428, 5.921], [3.926, 7.719, 9.761], [5.747, 3.474, 6.322], [2.042, 3.784, 10.805], [4.978, 2.168, 6.862], [10.094, 4.73, 11.941], [0.501, 5.828, 9.815], [4.911, 2.234, 8.505], [9.001, 5.64, 6.469], [0.066, 2.594, 17.176], [5.216, 6.1, 6.282], [1.629, 1.094, 7.806], [1.062, 5.058, 11.138], [0.963, 3.523, 7.969], [3.694, 6.101, 12.15], [9.749, 6.778, 9.277], [7.378, 0.152, 11.625], [2.136, 2.137, 11.096], [6.393, 8.721, 16.128], [2.06, 5.966, 12.052], [8.541, 0.682, 17.161], [1.788, 1.934, 12.641], [6.573, 4.87, 8.375], [2.074, 9.091, 7.46], [4.985, 7.933, 15.877], [5.942, 0.629, 10.927], [6.13, 5.469, 16.967], [7.2, 9.08, 11.904], [2.2, 5.986, 18.165], [6.244, 4.941, 6.768], [4.938, 7.596, 6.81], [1.471, 7.997, 8.456], [6.199, 8.6, 7.082], [1.042, 6.544, 5.931], [1.518, 5.007, 5.647], [0.704, 3.779, 6.367], [9.946, 8.09, 21.82], [10.151, 9.321, 17.826], [6.33, 6.476, 24.035], [9.83, 3.953, 23.845], [8.251, 9.682, 18.756], [8.079, 5.36, 24.327], [8.075, 9.24, 25.781], [10.335, 9.426, 15.285], [6.329, 3.951, 23.844], [8.094, 0.978, 19.79], [2.829, 6.475, 24.037], [4.411, 5.096, 22.229], [4.579, 5.361, 24.327], [1.078, 0.113, 24.313], [8.082, 6.801, 25.847], [8.88, 4.77, 17.433], [9.828, 1.232, 24.027], [8.642, 3.101, 14.51], [6.631, 9.437, 20.283], [4.392, 3.805, 15.637], [2.801, 4.154, 20.417], [4.576, 9.24, 25.785], [4.579, 6.8, 25.85], [1.193, 5.285, 22.264], [6.326, 9.204, 23.832], [4.577, 3.987, 25.796], [9.829, 6.478, 24.025], [4.577, 1.545, 25.842], [9.829, 9.207, 23.83], [6.33, 7.95, 25.418], [3.202, 3.031, 21.951], [4.732, 10.428, 22.157], [2.829, 9.201, 23.831], [6.339, 4.265, 21.618], [9.929, 4.426, 21.672], [0.392, 2.626, 21.555], [0.923, 10.445, 22.175], [1.078, 5.361, 24.326], [9.829, 7.948, 25.412], [1.08, 3.987, 25.798], [1.078, 1.544, 25.844], [8.063, 7.816, 22.313], [2.829, 7.95, 25.418], [2.828, 1.228, 24.026], [7.591, 7.66, 15.696], [6.418, 1.028, 21.138], [9.829, 2.694, 25.425], [6.328, 2.693, 25.424], [1.553, 7.957, 21.752], [0.344, 4.533, 16.51], [8.077, 3.986, 25.8], [8.097, 5.075, 22.26], [2.827, 3.951, 23.842], [5.078, 2.592, 21.7], [6.367, 6.388, 20.74], [4.577, 0.112, 24.312], [1.074, 6.8, 25.848], [6.328, 1.228, 24.029], [9.774, 0.878, 21.29], [0.11, 0.44, 16.663], [8.078, 1.545, 25.846], [2.862, 9.671, 21.514], [1.72, 3.946, 15.211], [3.645, 5.518, 17.61], [2.714, 1.427, 20.864], [1.077, 9.239, 25.784], [2.794, 6.372, 21.38], [8.078, 0.114, 24.312], [9.812, 6.372, 20.72], [9.43, 3.903, 19.793], [6.223, 8.202, 21.753], [2.828, 2.694, 25.422], [6.696, 1.54, 14.891], [8.062, 0.234, 22.262], [4.132, 7.877, 21.675], [1.498, 2.595, 19.315], [9.99, 2.189, 13.242], [1.377, 6.559, 16.854], [6.906, 2.933, 16.656], [7.58, 2.65, 21.581], [3.376, 1.16, 10.585], [5.098, 3.688, 17.883], [9.893, 7.789, 16.308], [6.61, 4.07, 19.488], [7.954, 0.92, 12.94], [3.293, 2.476, 17.843], [6.086, 5.803, 14.306], [0.034, 1.142, 19.328], [8.495, 2.587, 18.332], [6.478, 7.801, 13.408], [1.246, 4.668, 18.344], [9.806, 5.781, 15.297], [4.453, 4.727, 12.582], [4.214, 0.154, 18.086], [5.515, 1.386, 19.163], [8.038, 5.952, 19.386], [5.927, 2.754, 13.235], [6.429, 9.494, 17.534], [4.42, 9.026, 10.629], [4.103, 7.175, 13.279], [2.835, 2.148, 15.401], [7.659, 5.047, 15.554], [8.36, 6.631, 13.112], [3.238, 9.637, 19.538], [2.137, 0.468, 16.769], [2.403, 6.801, 19.497], [4.202, 5.925, 15.462], [0.401, 1.401, 14.812]]}, "structure_after_r2SCAN": {"cell_angstrom": [10.5, 10.5, 31.0], "elements": "O O Si O Si O O O O O Si Si O O O O O O O Si O O Si O O O O O Si O O O O Si O Si O Si O O Si O O O Si O O O Si O Si Si Si Si Si O O O O O O O O O Si Si Si Si O Si O Si Hf O O O Hf Hf O O O O O O Hf Hf O O O O O O O O O O O O O O O Hf Hf O O Hf Hf O O Hf Hf O O O Hf O O Hf Hf Hf O Hf O O O O O Hf O O Hf Hf O Hf O O O O Hf Hf O O Hf Hf Ce O O Ce Ce O O O O Ce Ce O O O O O Ce Ce O O O Ce O Ce O O O O Ce Ce O O O O Ce O", "tags": "000100110111100000111011001101010000010101100100101111111100111110000000112212212121222121111221222222112111122221221122112121122211211112121112111111111111111111111111111111111111", "positions_angstrom": [[3.497, 2.172, 6.247], [4.709, 10.22, 8.574], [0.591, 2.062, 8.609], [7.454, 2.594, 9.23], [2.102, 1.363, 6.258], [1.678, 7.81, 5.15], [0.812, 1.758, 10.181], [4.797, 1.146, 15.797], [9.574, 1.588, 8.266], [8.555, 0.577, 10.534], [6.06, 3.385, 9.157], [8.642, 5.672, 11.858], [5.448, 3.603, 10.608], [1.025, 2.388, 5.592], [9.637, 4.157, 6.34], [4.038, 8.484, 5.802], [7.383, 0.137, 8.216], [5.687, 0.768, 6.407], [4.336, 6.458, 10.651], [5.847, 3.962, 12.153], [8.714, 6.607, 10.508], [10.448, 8.305, 8.882], [4.591, 0.108, 10.189], [7.341, 4.666, 11.879], [1.365, 6.654, 7.53], [8.922, 6.267, 7.961], [8.435, 7.787, 18.174], [2.328, 7.92, 9.793], [2.509, 8.99, 5.908], [9.716, 9.504, 20.275], [2.26, 10.498, 5.382], [6.507, 9.781, 14.68], [4.19, 7.248, 8.178], [8.236, 1.189, 9.084], [9.948, 6.637, 5.615], [6.011, 10.142, 7.549], [7.526, 5.428, 5.921], [3.928, 7.73, 9.749], [5.747, 3.474, 6.322], [2.036, 3.792, 10.749], [4.978, 2.168, 6.862], [10.089, 4.736, 11.902], [0.503, 5.84, 9.79], [4.911, 2.234, 8.505], [9.001, 5.64, 6.469], [0.116, 2.818, 17.112], [5.216, 6.1, 6.282], [1.629, 1.094, 7.806], [1.058, 5.06, 11.099], [0.963, 3.523, 7.969], [3.683, 6.109, 12.105], [9.748, 6.79, 9.266], [7.393, 0.196, 11.629], [2.144, 2.154, 11.071], [6.38, 8.797, 16.02], [2.052, 5.959, 12.026], [8.565, 0.862, 17.054], [1.799, 1.998, 12.621], [6.573, 4.87, 8.375], [2.074, 9.091, 7.46], [4.982, 8.012, 15.784], [5.946, 0.645, 10.936], [6.101, 5.61, 16.832], [7.276, 9.11, 11.847], [2.239, 6.174, 18.114], [6.244, 4.941, 6.768], [4.938, 7.596, 6.81], [1.471, 7.997, 8.456], [6.199, 8.6, 7.082], [1.042, 6.544, 5.931], [1.518, 5.007, 5.647], [0.704, 3.779, 6.367], [10.176, 8.284, 21.732], [10.222, 9.475, 17.692], [6.533, 6.548, 23.926], [10.033, 4.025, 23.736], [8.316, 9.806, 18.627], [8.283, 5.432, 24.218], [8.279, 9.312, 25.672], [10.306, 9.741, 15.168], [6.533, 4.023, 23.734], [8.236, 1.068, 19.692], [3.033, 6.547, 23.928], [4.582, 5.184, 22.122], [4.782, 5.433, 24.218], [1.281, 0.185, 24.204], [8.286, 6.873, 25.738], [8.915, 4.942, 17.356], [10.032, 1.304, 23.918], [8.682, 3.167, 14.454], [6.768, 9.547, 20.158], [4.506, 3.865, 15.578], [3.098, 4.28, 20.204], [4.78, 9.312, 25.676], [4.783, 6.872, 25.741], [1.476, 5.264, 22.143], [6.53, 9.276, 23.722], [4.781, 4.059, 25.687], [10.033, 6.55, 23.916], [4.78, 1.617, 25.733], [10.033, 9.278, 23.72], [6.533, 8.022, 25.309], [3.372, 3.19, 21.802], [4.93, 10.5, 22.044], [3.033, 9.273, 23.722], [6.518, 4.371, 21.527], [10.143, 4.529, 21.583], [0.55, 2.713, 21.365], [1.07, 10.49, 22.024], [1.281, 5.433, 24.217], [10.033, 8.02, 25.303], [1.283, 4.059, 25.689], [1.282, 1.616, 25.735], [8.268, 7.896, 22.055], [3.033, 8.022, 25.309], [3.032, 1.299, 23.917], [7.595, 7.752, 15.588], [6.568, 1.141, 21.047], [10.032, 2.766, 25.316], [6.532, 2.765, 25.314], [1.755, 8.019, 21.712], [0.399, 4.749, 16.483], [8.281, 4.058, 25.69], [8.293, 5.184, 22.123], [3.031, 4.023, 23.733], [5.241, 2.698, 21.624], [6.482, 6.505, 20.674], [4.781, 0.183, 24.202], [1.278, 6.871, 25.738], [6.532, 1.3, 23.92], [9.93, 0.955, 21.11], [0.159, 0.664, 16.657], [8.282, 1.616, 25.737], [3.045, 9.736, 21.432], [1.912, 4.257, 15.271], [3.651, 5.682, 17.489], [2.886, 1.579, 20.7], [1.281, 9.311, 25.675], [2.999, 6.462, 21.281], [8.282, 0.186, 24.203], [10.116, 6.495, 20.696], [9.554, 4.113, 19.716], [6.389, 8.338, 21.666], [3.032, 2.765, 25.312], [6.739, 1.608, 14.968], [8.26, 0.327, 22.146], [4.312, 7.975, 21.572], [1.643, 2.718, 19.176], [9.996, 2.194, 13.222], [1.35, 6.784, 16.868], [6.948, 3.087, 16.633], [7.743, 2.755, 21.419], [3.379, 1.156, 10.584], [5.17, 3.943, 17.92], [9.93, 8.015, 16.137], [6.777, 4.258, 19.408], [7.954, 0.964, 12.946], [3.435, 2.625, 17.74], [6.108, 5.889, 14.191], [0.131, 1.265, 19.121], [8.534, 2.786, 18.318], [6.481, 7.851, 13.33], [1.306, 4.848, 18.323], [9.863, 5.934, 15.22], [4.444, 4.746, 12.569], [4.32, 0.33, 18.041], [5.676, 1.558, 19.101], [8.284, 6.181, 19.475], [5.965, 2.805, 13.251], [6.484, 9.624, 17.391], [4.443, 9.022, 10.629], [4.082, 7.216, 13.2], [2.911, 2.349, 15.385], [7.715, 5.183, 15.488], [8.388, 6.666, 13.081], [3.388, 9.715, 19.467], [2.18, 0.687, 16.823], [2.54, 6.974, 19.432], [4.183, 5.981, 15.348], [0.544, 1.701, 14.838]]}, "run_times": ["melt and quench of 2 cells with the learned potential PET-MAD, 64 runs (180 atoms): 2,544 to 5,465 s each on 4 vCPUs (AMD EPYC, Intel Xeon).", "r²SCAN relaxation, 127 runs (180 atoms): 558 to 12,392 s each on 16 vCPUs (AMD EPYC, Intel Xeon).", "HSE06 single point, 4 runs (180 atoms): 775 to 987 s each on 16 vCPUs (AMD EPYC, Intel Xeon)."]}